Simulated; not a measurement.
{"formula": "NaBa3Nd3Si6O20", "space_group": "Ama2", "property": "effective masses", "method": {"name": "r²SCAN without spin–orbit coupling or phonons, as the bare bands' conductivity masses, averaged over each edge's carriers at 300 K", "program": "Our DFT code and BoltzTraP2 26.3.1"}, "notes": ["A carrier's mass is the harmonic mean over directions.", "The distance to the next band is the least at one k-point, among the states within 0.1 eV of the edge.", "A density-of-states mass gives the effective density of states at 300 K, and can lie under the conductivity mass where a band isn't parabolic.", "Real 4f levels, which are left out, can lie within the gap, and then take the place of a band edge.", "Values are capped at 50 mₑ. A heavier mass is only rough, and the interpolation's noise can make it far too light.", "Coordinates of k are in the reciprocal axes of the conventional cell.", "The remaining notes are on the crystal's structure and ground state.", "Nd is calculated as trivalent, with its 4f electrons held in the core, so their moment and levels are left out. Its PAW file is pslibrary's, regenerated with an added f projector that was set by agreement with VASP.", "The gap in r²SCAN is usually too narrow, but the 4f levels that are left out, above all Pr's and Tb's, can really lie inside a wide gap, and make the real one narrower still."], "caution": "Some of these results are doubtful; see the notes after them.", "values": {"electron_mass_mₑ": 0.51, "electron_masses_by_direction_mₑ": {"along b": 0.51, "along c": 0.51, "along a": 0.52}, "electron_density_of_states_mass_mₑ": 0.51, "effective_density_of_conduction_states_at_300_K_per_cm3": 9e+18, "conduction_bottom_at": "Γ", "distance_to_the_next_conduction_band_eV": 0.43, "hole_mass_mₑ": 14, "hole_masses_by_direction_mₑ": {"along c": 5.1, "along a": "over 50", "along b": "over 50"}, "hole_density_of_states_mass_mₑ": 12, "effective_density_of_valence_states_at_300_K_per_cm3": 1e+21, "valence_top_at": "zone-boundary point k = (0.5, 0.5, 0.5)", "distance_to_the_next_valence_band_eV": 0.0}, "structure": {"cell": {"a": 14.87, "b": 24.252, "c": 5.594}, "sites": [["Na", "4b", 0.25, 0.1119, -0.0028], ["Ba", "4b", 0.25, 0.4162, 0.0746], ["Ba", "8c", 0.1135, 0.2564, 0.0749], ["Nd", "4a", 0, 0, 0.6525], ["Nd", "8c", 0.0317, 0.3887, 0.6454], ["Si", "4b", 0.25, 0.1885, 0.5482], ["Si", "4b", 0.25, 0.3176, 0.6085], ["Si", "8c", 0.0577, 0.1527, 0.6077], ["Si", "8c", 0.1417, 0.4991, 0.5851], ["O", "4b", 0.25, 0.0156, 0.0885], ["O", "4b", 0.25, 0.1895, 0.2647], ["O", "4b", 0.25, 0.2497, 0.6779], ["O", "4b", 0.25, 0.3224, 0.322], ["O", "8c", 0.0044, 0.1751, 0.8404], ["O", "8c", 0.0305, 0.091, 0.5269], ["O", "8c", 0.0334, 0.1904, 0.3771], ["O", "8c", 0.0851, 0.0523, -0.0013], ["O", "8c", 0.1112, 0.4733, 0.8398], ["O", "8c", 0.1214, 0.4511, 0.386], ["O", "8c", 0.163, 0.3421, 0.7488], ["O", "8c", 0.1657, 0.1564, 0.6758]], "relaxed_in": "r²SCAN", "starting_structure": "a calculated one from the Materials Project"}, "ground_state": {"method": "r²SCAN", "program": "our DFT code", "energy_above_hull_meV_per_atom": 1, "magnetic_order_without_4f_moments": "none"}, "notes_on_the_results": {"notes": ["Holes, whose edge lies at the zone-boundary point k = (0.5, 0.5, 0.5): 5.08 mₑ along c, 140 along a and 290 along b, with a harmonic mean of 14.5. Their density-of-states mass, with all bands and valleys, is 11.7 mₑ. Two bands meet at the edge, to within 5 meV."], "on_the_method": {"known_error": "We have no test on bands as narrow as its holes', whose masses depend strongly on the functional, and whose real carriers often hop as small polarons."}}, "run_times": {"this_property": ["Our DFT code, r²SCAN single point with band energies, 7 runs (66 atoms, 10 k-points): from 19 s (bands at 1 k-point) to 8.3 min (bands at 320 k-points) on 16 vCPUs (AMD EPYC), summing to 24 min.", "BoltzTraP2, band interpolation and Boltzmann transport (66 atoms, 19 bands, 257 irreducible k-points): 12 s on 4 vCPUs (AMD EPYC).", "Together these used 6.4 vCPU-hours."]}}